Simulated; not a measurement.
{"formula": "Dy4CrGa12", "space_group": "Im-3m", "property": "Bader charges", "method": {"name": "r²SCAN, with Bader's analysis of the density", "program": "our DFT code", "known_error": "In our tests on ten compounds of lanthanides with 4f in the core, our DFT code's charge on the lanthanide was 0.03 to 0.08 e higher than VASP's, and no other element's differed by more."}, "notes": ["Sites are numbered by element in the order of the structure's list, and are given only where an element's atoms differ by 0.05 e or more.", "A Bader charge is not an oxidation state: in a salt it's usually smaller, and in an alloy it also counts how the atoms share the space.", "Our own script averages the atoms' charges, and gives any maximum of the density on a bond between two like atoms of a non-metal or metalloid to those atoms.", "Electrons between the atoms, as in an electride, count as an atom's unless the density has a maximum there.", "The remaining notes are on the crystal's structure and ground state.", "Dy is calculated as trivalent, with its 4f electrons held in the core, so their moment and levels are left out. Its PAW file is pslibrary's, regenerated with an added f projector that was set by agreement with VASP.", "r²SCAN puts the magnetic metals Cr, Fe and Co too low in energy beside many of their compounds, so one that has been made can seem unstable, most of all where that element is among its competing phases.", "r²SCAN can give a metal moments that are too large, or that the real one lacks, and can choose the wrong order."], "caution": "The crystal's structure or ground state is in some doubt; see the notes after the results.", "structure": {"cell": {"a": 8.586}, "sites": [["Dy", "8c", 0.25, 0.25, 0.25], ["Cr", "2a", 0, 0, 0], ["Ga", "12d", 0.25, 0, 0.5], ["Ga", "12e", 0.2991, 0, 0]], "relaxed_in": "r²SCAN", "starting_structure": "a measured one from the Crystallography Open Database"}, "values": {"mean_charges_e": {"Dy": 1.44, "Cr": 0.46, "Ga": -0.52}, "charges_of_unlike_sites_e": {"Ga1": -0.47, "Ga2": -0.57}, "mean_basin_volumes_Å3": {"Dy": 16.8, "Cr": 14.2, "Ga": 19.6}}, "ground_state": {"method": "r²SCAN", "program": "our DFT code", "energy_above_hull_meV_per_atom": 19, "magnetic_order_without_4f_moments": "ferromagnetic", "kind_of_order_is_decided_in_this_method": false}, "notes_on_the_results": {"notes": ["The remaining notes are on the crystal's structure and ground state.", "The magnetic order is undecided, since the lowest states are too close to rank with confidence."]}, "run_times": {"this_property": ["Our DFT code, r²SCAN single point with Bader charges (17 atoms, 256 k-points, spin-polarised): 33 s on 16 vCPUs (AMD EPYC)."]}}